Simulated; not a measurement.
{"formula": "Ba2SnGe", "space_group": "P2_1/m", "property": "relaxed structure and formation energy", "method": {"name": "r²SCAN", "program": "dft", "known_error": "On alloys and other crystals with few anions or none in our tests, it missed measured formation enthalpies by 0.05 eV per atom and volumes by 1.5% on average. Its competing phases and elements may have used any of our builds. Put on one zero, their energies agreed within 0.13 meV per atom in nine of ten, but about one magnetic run in fifty ended in another state."}, "notes": ["A learned potential took the relaxation's first steps, and DFT finished it. No distortion of lower symmetry was looked for, except any that an order of spins or orbitals brings, so the crystal may be unstable against one.", "The values with spin–orbit coupling rest on a further run, with no atom moved. All the others leave it out.", "The hull is built from a list of measured and predicted phases of these elements, in the same method. Most of those were relaxed by a learned potential and then loosely by DFT, which in a few left the potential's cell as it was.", "The states at the Fermi level are averaged over about 0.1 eV.", "A label such as Ba1 counts that element's sites, in the structure's order.", "The formation energy is relative to bcc Ba, grey Sn and diamond Ge.", "Our list of phases has no other structure of this formula, so none was compared.", "r²SCAN puts grey tin, the reference for Sn, about 0.1 eV per atom too far below white tin, the metal (against the real difference in Mehl et al., arXiv:2010.07168). So a metal's formation energy can be about 0.1 eV too high for each Sn atom, as our fit to measured intermetallics also finds, with a wide scatter. That changes its energy above the hull only where elemental Sn is a competing phase."], "values": {"formation_energy_eV_per_atom": -0.768, "energy_above_hull_meV_per_atom": 14, "cohesive_energy_eV_per_atom": 3.57, "band_gap_eV": 0.0, "states_at_fermi_level_per_eV_per_atom": 0.25, "unenhanced_sommerfeld_coefficient_mJ_per_K2_per_mol_of_atoms": 0.58, "density_g_per_cm3": 5.29, "volume_Å3_per_atom": 36.56, "magnetic_order": "none", "formation_energy_with_spin_orbit_eV_per_atom": -0.77, "band_gap_with_spin_orbit_eV": 0.0, "states_at_fermi_level_with_spin_orbit_per_eV_per_atom": 0.25, "dimensions_of_bonding": 3, "is_polar": false, "nearest_neighbours_Å": {"Sn–Ge": 2.82, "Ba–Ge": 3.51}, "neighbours": {"Ba1": "3 Ge (2 at 3.52 and 1 at 3.68 Å), 4 Sn (1 at 3.60, 2 at 3.61 and 1 at 3.67 Å) and 8 Ba at 4.01 to 4.57 Å", "Ba2": "4 Ge (2 at 3.51, 1 at 3.63 and 1 at 3.70 Å), 3 Sn (2 at 3.60 and 1 at 3.61 Å) and 8 Ba at 4.08 to 4.51 Å", "Sn": "2 Ge at 2.82 Å (106° apart) and 7 Ba (3 at 3.60, 3 at 3.61 and 1 at 3.67 Å)", "Ge": "2 Sn at 2.82 Å (106° apart) and 7 Ba at 3.51 to 3.70 Å"}, "lowest_mixture_of_other_formulas": [{"formula": "BaGe", "space_group": "Cmcm", "share_of_atoms": 0.5, "formation_energy_eV_per_atom": -0.719, "structure_is_from": "the Materials Project"}, {"formula": "BaSn", "space_group": "Cmcm", "share_of_atoms": 0.5, "formation_energy_eV_per_atom": -0.846, "structure_is_from": "the Materials Project"}], "energy_above_that_mixture_meV_per_atom": 14}, "structure": {"cell": {"a": 6.718, "b": 4.509, "c": 9.999, "beta": 105.08}, "sites": [["Ba", "2e", 0.1953, 0.25, 0.427], ["Ba", "2e", 0.7124, 0.25, 0.937], ["Sn", "2e", 0.6455, 0.25, 0.2833], ["Ge", "2e", 0.1485, 0.25, 0.7858]], "relaxed_in": "r²SCAN", "before_relaxation": {"source": "a calculated one from the Alexandria database", "space_group": "P2_1/m", "cell": {"a": 6.795, "b": 4.529, "c": 10.036, "beta": 105.84}, "sites": [["Ba", "2e", 0.1968, 0.25, 0.4256], ["Ba", "2e", 0.7134, 0.25, 0.937], ["Sn", "2e", 0.6449, 0.25, 0.2839], ["Ge", "2e", 0.1488, 0.25, 0.7858]]}}, "notes_on_the_results": {"notes": ["The relaxed crystal is itself among the listed phases, one from Alexandria.", "No moments survive from a start with parallel spins.", "It has no gap, as the valence and conduction bands overlap, by at least 0.43 eV.", "With spin–orbit coupling it has no gap, as the valence and conduction bands overlap by at least 0.40 eV. Without it there is none, as they overlap by at least 0.43 eV. The two overlaps come from different k-points, so a change in them needn't all be the coupling's."]}, "run_times": {"relaxation_and_ground_state": ["The learned potential PET-MAD, first guess at the structure, which DFT may not use (8 atoms): 10 s on 4 vCPUs (AMD EPYC).", "r²SCAN single point, 3 runs (8 atoms): from 13 s (120 k-points, light settings) to 19 s (120 k-points, spin-polarised, light settings) on 4 vCPUs (AMD EPYC), summing to 46 s.", "r²SCAN relaxation, 2 runs (8 atoms): 18 s (140 k-points, 7 steps) and 25 s (288 k-points, 5 steps) on 16 vCPUs (AMD EPYC).", "r²SCAN single point with band energies, 2 runs (8 atoms, 144 k-points): 10 s (bands at 64 k-points) and 15 s (bands at 234 k-points) on 16 vCPUs (AMD EPYC).", "r²SCAN single point with band energies (8 atoms, 144 k-points, bands at 44 k-points): 20 s on 4 vCPUs (AMD EPYC).", "r²SCAN single point with density of states (8 atoms, 72 k-points, 576-point k-mesh for the density of states): 27 s on 16 vCPUs (Intel Xeon).", "r²SCAN+SOC single point with density of states (8 atoms, 72 k-points, 576-point k-mesh for the density of states): 40 s on 16 vCPUs (AMD EPYC).", "r²SCAN+SOC single point with band energies (8 atoms, 72 k-points, bands at 15 k-points): 12 s on 16 vCPUs (AMD EPYC).", "Together these used 44 vCPU-minutes."]}}